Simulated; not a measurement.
{"formula": "Pd3PtAu4", "space_group": "I4/mmm", "property": "optical response and colour of a metal", "method": {"name": "r²SCAN", "program": "dft", "known_error": "In our tests on 21 metals, its reflectance near 633 nm missed the measured one by 4 percentage points in the median, but by 19 to 28 in copper, TiN and AuAl₂, and in an earlier test by 38 in VN."}, "notes": ["The spectrum is that of independent particles, without local fields or spin–orbit coupling. The free electrons' damping isn't calculated, but taken as 0.1 eV. The transitions between bands are smeared by 0.1 eV, and their lifetimes, which would smooth peaks and dips, are left out.", "A reflectance is a flat surface's at normal incidence, and the colour is that of its mirror reflection in daylight. They and ε are means over polarisations. The film is free-standing and has that mean ε, and the sunlight is AM1.5G. The sphere is far smaller than the wavelength, and a value for a range is a mean over photon energy.", "r²SCAN puts the filled d bands of Au too high, so any transitions from them begin too low, in a true metal by some tenths of an eV.", "The lowest plasmon is taken as the first energy at which ε₁ rises through zero with an ε₂ under 2, or under 5 if that zero is sharp."], "values": {"unscreened_plasma_energy_of_free_electrons_eV": 6.35, "least_unscreened_plasma_energy_over_polarisations_eV": 5.98, "polarisation_of_plasmon_and_onset": "none, as they are those of the mean ε", "lowest_plasmon_eV": null, "interband_onset_eV": null, "reflectance_percent": {"450 nm": 52, "550 nm": 58, "633 nm": 63, "650 nm": 64}, "permittivity_at_633_nm": {"ε1": -8.5, "ε2": 16}, "interband_ε2": {"0.5 eV": 36, "0.75 eV": 32, "1 eV": 29, "1.25 eV": 25, "1.5 eV": 21, "2 eV": 15, "3 eV": 11, "5 eV": 5.0}, "plasmonic_quality_−ε1/ε2_at_633_nm": 0.53, "colour_CIELAB": {"L*": 81, "a*": 1, "b*": 6, "C*": 6}, "sunlight_absorbed_by_an_opaque_piece_percent": 33, "daylight_through_a_10_nm_film_percent": 29, "width_of_hyperbolic_range_eV": 0.0, "absorption_of_a_small_sphere_in_water_um2_per_um3": {"400 to 700 nm": 20, "700 to 1350 nm": 4.6}, "mean_interband_ε2_from_800_to_2500_nm": 28}, "structure": {"cell": {"a": 4.01, "c": 16.112}, "sites": [["Pd", "2a", 0, 0, 0], ["Pd", "4e", 0, 0, 0.2503], ["Pt", "2b", 0, 0, 0.5], ["Au", "8g", 0, 0.5, 0.1255]], "relaxed_in": "r²SCAN", "starting_structure": "a calculated one from the Alexandria database"}, "ground_state": {"method": "r²SCAN", "program": "dft", "energy_above_hull_meV_per_atom": 43, "magnetic_order": "none"}, "notes_on_the_results": {"notes": ["The free electrons' plasma energy is 6.35 eV (6.5 across c and 6.0 along c). The mean ε₁ first rises through zero at 5.80 eV, but with an ε₂ of 4.6 that is too damped to count as a plasmon. With such a loss a zero counts only if its width is under a fifth of its energy, and this one's width is more than that energy. The mean ε has no plasmon up to 24 eV.", "The mean ε₂ of the transitions between bands is already over 1 at 0.3 eV, the lowest energy that is looked at, so no onset is given.", "The absorption of a small sphere of it in water has no strong, clear peak between 0.5 and 5 eV, but rises to 84 μm² per μm³ by 5 eV. The sphere's plasmon needs ε₁ near −3.5 and a small ε₂.", "From 5.49 eV to 6.88 eV, ε₁ is negative for one polarisation and positive for another. But to count as hyperbolic it has to be larger in size than ε₂ in both, and no such range is 0.05 eV wide. Within that stretch it comes nearest at 5.67 eV, where ε is −0.18 + 4.7i across c and 0.18 + 4.5i along c."]}, "run_times": {"this_property": ["r²SCAN single point with independent-particle optics (8 atoms, 512 k-points, 135 bands, k·p interpolation between the k-points): 88 s on 4 vCPUs (AMD EPYC)."]}}